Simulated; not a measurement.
{"formula": "CsSH", "space_group": "I4/m", "property": "band gap", "method": {"name": "HSE06, without phonons or spin–orbit coupling, but for the values that name the coupling", "program": "our DFT code"}, "caution": "The crystal's structure or ground state is in some doubt; see the notes after the results.", "values": {"band_gap_eV": 4.56, "gap_type": "direct", "valence_top_at": "Γ", "conduction_bottom_at": "Γ", "least_direct_gap_eV": 4.56, "band_gap_with_spin_orbit_eV": 4.56}, "structure": {"cell": {"a": 8.164, "c": 9.072}, "sites": [["Cs", "4d", 0, 0.5, 0.25], ["Cs", "4e", 0, 0, 0.2317], ["H", "8h", 0.2592, 0.418, 0], ["S", "8h", 0.2519, 0.7415, 0]], "relaxed_in": "r²SCAN+rVV10", "starting_structure": "a calculated one from the Materials Project"}, "ground_state": {"method": "r²SCAN+rVV10", "program": "our DFT code", "energy_above_hull_meV_per_atom": 0, "band_gap_eV": 3.81, "magnetic_order": "none"}, "notes_on_the_results": {"notes": ["Spin–orbit coupling doesn't change the gap in r²SCAN on this structure, and so is taken not to change HSE06's.", "The remaining notes are on the crystal's structure and ground state.", "Only estimates put some other structures of this formula higher, so one may still be lower. They rest partly on a stored DFT result in VASP's r²SCAN, shifted by a fit to the scale of our DFT code's r²SCAN+rVV10, and partly on a structure that a learned potential relaxed, and DFT didn't."], "on_the_method": {"known_error": "In our tests on crystals other than halides to which it gave 4 to 6 eV, HSE06 missed 14 measured band gaps by 0.4 eV on average, nearly always too narrow, and 28 edges of absorption by as much, either way."}}, "run_times": {"this_property": ["Our DFT code, HSE06 single point with band energies (12 atoms, 16 k-points, bands at 2 k-points): 11 s on 16 vCPUs (AMD EPYC).", "Our DFT code, r²SCAN single point, 2 runs (12 atoms): 5 s (3×3×3 k-mesh) and 11 s (5×5×5 k-mesh) on 4 vCPUs (AMD EPYC).", "Our DFT code, r²SCAN single point with band energies, 2 runs (12 atoms, 3×3×3 k-mesh): 5 s (bands at 3 k-points) and 9 s (bands at 44 k-points) on 4 vCPUs (AMD EPYC).", "Our DFT code, r²SCAN+SOC single point with band energies (12 atoms, 3×3×3 k-mesh, with a search for the band edges over many further k-points): 8 s on 16 vCPUs (AMD EPYC).", "Together these used 7.1 vCPU-minutes.", "Of these, the runs added for a study of the band edges with spin–orbit coupling (methods run: r²SCAN, r²SCAN+SOC) used 4.1 vCPU-minutes.", "A calculation may also rest on runs that weren't added for it."]}}